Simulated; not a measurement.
{"formula": "RbLaHg2Br8", "space_group": "P-1", "property": "orbital make-up of the electronic states", "method": {"name": "r²SCAN+rVV10, with Löwdin's projections of the states", "program": "our DFT code", "known_error": "In our tests on 61 crystals, our DFT code and VASP agreed within 0.05 eV on a centre and 1 point on a share nine times in ten, but another choice of orbitals often changes a share by 10 to 60% of itself, and typically moves a centre by 0.1 eV, or by 0.3 for an early metal's d and 0.7 for a metal's p."}, "notes": ["Our DFT code projects the states on free atoms' orbitals, made orthogonal by Löwdin's method, and our own script averages over energy, so counts and shares are approximate.", "A shell's centre is the mean energy of the middle 80% of its filled states, over all its element's atoms, and its marks are the means around their 10% and 90% points. Its count includes its share of the bonds, so a formally empty shell has one too.", "Energies are from the valence-band top, and states are counted down to −12 eV, or −17 for Rb 4p, La 5d, Hg 5d and Br 4p. A shell may have gaps between its marks, so its centre is a mean and needn't be a level. Weight in a distant band can pull a mark far out, and the centre too.", "The shares of the highest filled and the lowest empty state are means over any states that are degenerate with them. Those within 0.3 eV can differ, since a flatter band nearby can outweigh that state.", "The d shell of La is wide enough to take in part of the neighbours' states, so its weight in the filled states can be too high.", "The f shell of La is empty in the free atom, so its count is mixed in from other states, and its weight in the filled states depends much on the projection.", "These states are calculated without spin–orbit coupling, which would split Br 4p, Hg 5d and Rb 4p.", "The remaining notes are on the crystal's structure and ground state.", "The gap of a halide in r²SCAN+rVV10 is typically 25 to 35% too narrow, by our tests."], "caution": "Some of these results are doubtful; see the notes after them.", "structure": {"cell": {"a": 6.706, "b": 7.081, "c": 10.227, "alpha": 114.45, "beta": 93.15, "gamma": 102.58}, "sites": [["Rb", "1a", 0, 0, 0], ["La", "1b", 0, 0, 0.5], ["Hg", "2i", 0.4806, 0.2421, 0.7985], ["Br", "2i", 0.0809, 0.7119, 0.2126], ["Br", "2i", 0.1709, 0.8087, 0.6685], ["Br", "2i", 0.4227, 0.2902, 0.5645], ["Br", "2i", 0.5124, 0.2774, 0.0552]], "relaxed_in": "r²SCAN+rVV10", "starting_structure": "a calculated one from the Alexandria database"}, "values": {"filled_shells": {"Rb 4p": {"electrons_per_atom": 6.0, "centre_eV": -9.35, "lower_mark_eV": -9.4, "upper_mark_eV": -9.3}, "La 5d": {"electrons_per_atom": 1.6, "centre_eV": null, "lower_mark_eV": null, "upper_mark_eV": -1.1}, "La 4f": {"electrons_per_atom": 0.2, "centre_eV": -0.95, "lower_mark_eV": -2.0, "upper_mark_eV": -0.4}, "Hg 5d": {"electrons_per_atom": 9.9, "centre_eV": -5.74, "lower_mark_eV": -6.3, "upper_mark_eV": -4.7}, "Br 4p": {"electrons_per_atom": 5.5, "centre_eV": -1.43, "lower_mark_eV": -3.2, "upper_mark_eV": -0.4}}, "shares_within_0.3_eV_of_the_valence_band_top_percent": {"Br 4p": 91, "Hg 5d": 7, "the rest": 1}, "shares_within_0.3_eV_of_the_conduction_band_bottom_percent": {"Br 4p": 37, "La 5d": 3, "Hg 5d": 2, "the rest": 58}, "shares_of_the_highest_filled_state_percent": {"Br 4p": 94, "Hg 5d": 5, "the rest": 1}, "shares_of_the_lowest_empty_state_percent": {"Br 4p": 34, "La 5d": 3, "Hg 5d": 2, "the rest": 61}}, "ground_state": {"method": "r²SCAN+rVV10", "program": "our DFT code", "energy_above_hull_meV_per_atom": 86, "magnetic_order": "none"}, "notes_on_the_results": {"notes": ["Part of La 5d lies far down, among the s bands, which pull its lower mark down to −13.4 eV, and can pull its centre too, which comes out at −3.15 eV, so neither is given as a value.", "The highest energy at which Rb 4p holds most of the states is −9.31 eV, and the next band begins 2.90 eV above that.", "The rest of the states lies in shells that aren't named, such as most elements' outer s, or in no orbital, as between the atoms. At the conduction-band bottom it is so large that the named shells are a poor description. Most metals' empty p shells aren't projected on, so their neighbours' counts and shares take in part of that weight.", "The remaining notes are on the crystal's structure and ground state.", "The crystal's relaxation moved far from the starting structure."]}, "run_times": {"this_property": ["Our DFT code, r²SCAN+rVV10 single point with density of states (12 atoms, 48 k-points, 486-point k-mesh for the density of states): 45 s on 16 vCPUs (Intel Xeon)."]}}